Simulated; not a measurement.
{"material": "amorphous Si₆₆B₂₉Al₅ oxide", "family": "silicate glasses and oxynitrides", "design": {"base": "Si", "second": "B", "second_percent": 29, "third": "Al", "third_percent": 5, "fourth": null, "fourth_percent": 0, "nitrogen": 0}, "nominal_atomic_percent": {"Al": 1.77, "B": 10.25, "O": 64.66, "Si": 23.32}, "method": "One cell of this glass, which learned potentials quenched from the melt and DFT then relaxed. One cell's values scatter about the glass's. Springs kept the hot anions from pairing. So fast a quench leaves more disorder than a real glass has, and the composition may really crystallise or unmix. VASP then calculated the cells in r²SCAN+rVV10 at one k-point, without spin. A cell counts as relaxed if no force is over 0.15 eV/Å. A learned potential proposes how the ions follow a strain or a field, and directions in which it slides are pinned. That can leave one cell's modulus a fifth too high. The moduli are Voigt's averages, an upper bound. Neighbours are counted within 1.32 times the cation's usual distance to its three nearest anions, and their means are over the cations. The mean bond length averages each kind of bond's median. The formation energy is from the elements' crystals and molecules, whose runs had their own cutoff and k-meshes, with no correction. The electrons' responses are plain r²SCAN's. The spectrum is of independent electrons on a finer mesh, with the empty bands raised by HSE06's shift. Tauc's line is fitted where α is 30,000 to 200,000 per cm, and no gap is given where it ends well below the cells' lowest transitions. The index is at 633 nm, from ε∞ in a finite field, with that spectrum's dispersion.", "check_against_measurements": {"summary": "Against measurements on dense films and bulk glasses of oxides and oxynitrides, this method's mean error, and its root-mean-square error in a change, were: density 1% low and 5% (45 cases); Young's modulus 18% low and 21% (29 cases); index 1% high and 3% (34 cases); dielectric constant κ 3% low and 37% (76 cases); Tauc gap 13% low and 23% (31 cases, and 1 with no value). Over amorphous materials of all sorts, they were 1% high and 2% for 50 bond lengths, and 1% high and 13% for 53 coordination numbers. No formation energy or thermal conductivity was compared.", "properties": {"density": {"bar": "met", "least_change_taken_as_resolved": "12%"}, "Young's modulus": {"bar": "missed, with an error in a change of 21% (23% among films), against a bar of 11% and 64% for predicting no change", "least_change_taken_as_resolved": "26%"}, "refractive index": {"bar": "missed, with an error in a change of 4.1% among films, against a bar of 3.5% and 19% for predicting no change", "least_change_taken_as_resolved": "7%"}, "dielectric constant κ": {"bar": "missed, with an error in a change of 37% (45% among films), against a bar of 15% and 90% for predicting no change", "least_change_taken_as_resolved": "57%"}, "Tauc gap": {"bar": "missed, with an error in a change of 23%, against a bar of 9% and 39% for predicting no change", "least_change_taken_as_resolved": "26%"}, "mean bond length": {"bar": "missed, with an error in a change of 2.7% among films, against a bar of 2% and 22% for predicting no change", "least_change_taken_as_resolved": "4%"}, "mean coordination number": {"bar": "missed, with an error in a change of 13% (15% among films), against a bar of 10% and 69% for predicting no change", "least_change_taken_as_resolved": "17%"}}}, "atoms_in_the_cell": {"Al": 2, "B": 10, "O": 64, "Si": 23}, "density_g_per_cm3": 2.168, "youngs_modulus_gpa": 49.913, "mean_coordination": 3.714, "mean_bond_length_angstrom": 1.569, "formation_energy_ev_per_atom": -2.867, "bulk_modulus_gpa": 23.459, "shear_modulus_gpa": 21.789, "failures": [], "structure_from_the_learned_potential": {"cubic_cell_side_angstrom": 11.224, "positions_angstrom": {"Al": [[8.523, 0.431, 5.577], [8.083, 1.134, 8.478]], "B": [[4.5, 6.31, 9.798], [1.93, 9.273, 0.95], [3.486, 6.737, 4.623], [4.255, 2.622, 1.388], [1.356, 2.701, 3.418], [6.731, 10.432, 9.679], [10.159, 9.284, 10.56], [9.622, 10.173, 7.517], [1.878, 3.542, 7.004], [4.846, 2.229, 10.3]], "O": [[7.028, 0.519, 9.713], [10.528, 4.902, 6.113], [4.162, 7.548, 9.336], [0.196, 1.631, 0.136], [10.644, 8.226, 9.832], [5.806, 5.929, 9.838], [3.004, 0.407, 7.367], [6.855, 6.773, 5.853], [6.796, 9.701, 8.493], [10.023, 1.161, 5.836], [0.246, 2.267, 4.05], [3.587, 5.713, 5.515], [4.445, 7.717, 4.621], [3.531, 5.427, 10.202], [5.83, 9.571, 6.093], [0.104, 6.874, 7.69], [7.029, 7.627, 0.993], [5.686, 3.304, 10.179], [2.462, 3.049, 4.133], [7.678, 0.102, 4.154], [1.431, 4.668, 7.617], [4.444, 1.806, 0.312], [1.642, 3.898, 11.031], [8.941, 5.97, 1.586], [0.981, 2.57, 6.638], [2.463, 6.072, 1.23], [6.927, 6.301, 3.256], [9.851, 4.427, 3.561], [3.878, 1.051, 4.963], [5.623, 4.694, 6.919], [5.402, 9.96, 3.598], [9.396, 11.181, 8.351], [8.486, 2.771, 8.334], [1.605, 10.615, 0.946], [7.231, 0.622, 6.883], [7.961, 5.386, 7.858], [3.308, 9.847, 5.404], [4.894, 3.504, 4.787], [10.846, 10.458, 10.576], [2.611, 8.698, 11.138], [4.335, 1.578, 9.214], [8.594, 9.906, 6.483], [7.628, 8.702, 4.107], [9.157, 6.658, 4.676], [10.571, 4.009, 1.084], [3.234, 3.44, 6.815], [1.541, 8.474, 1.99], [10.721, 9.388, 7.478], [3.883, 10.138, 9.3], [3.893, 3.931, 1.225], [1.873, 0.52, 9.751], [0.188, 6.217, 2.432], [7.981, 4.441, 5.468], [6.442, 9.688, 10.777], [10.274, 4.682, 8.771], [1.8, 8.647, 8.639], [8.994, 9.131, 0.005], [2.422, 6.756, 3.772], [7.464, 10.09, 1.891], [1.298, 0.301, 5.401], [6.494, 5.031, 0.98], [8.032, 4.502, 10.252], [1.447, 2.781, 2.08], [4.442, 2.058, 2.607]], "Si": [[6.468, 4.655, 10.618], [7.03, 10.058, 3.425], [0.846, 0.199, 10.962], [3.951, 2.402, 4.095], [0.235, 8.289, 8.422], [1.658, 6.888, 2.357], [7.502, 9.119, 0.611], [2.881, 4.82, 0.315], [8.704, 4.282, 8.799], [0.311, 1.589, 5.531], [7.068, 5.304, 6.533], [11.164, 5.284, 7.56], [9.411, 5.072, 4.97], [0.603, 3.065, 0.736], [6.978, 10.185, 6.994], [7.62, 7.148, 4.463], [2.852, 0.121, 5.802], [3.272, 0.378, 8.943], [4.312, 4.372, 6.033], [10.207, 5.169, 2.157], [3.112, 8.741, 9.599], [7.347, 6.21, 1.695], [4.727, 9.274, 4.906]]}}, "structure_relaxed_by_dft": {"cubic_cell_side_angstrom": 11.195, "positions_angstrom": {"Al": [[8.493, 0.421, 5.566], [7.999, 1.134, 8.452]], "B": [[4.533, 6.306, 9.761], [1.958, 9.232, 0.934], [3.477, 6.692, 4.622], [4.289, 2.568, 1.381], [1.338, 2.765, 3.46], [6.62, 10.416, 9.654], [10.089, 9.287, 10.538], [9.574, 10.144, 7.516], [1.905, 3.522, 7.013], [4.851, 2.203, 10.254]], "O": [[6.911, 0.54, 9.668], [10.535, 4.889, 6.073], [4.19, 7.534, 9.27], [0.245, 1.652, 0.19], [10.673, 8.262, 9.83], [5.836, 5.906, 9.779], [2.971, 0.357, 7.333], [6.851, 6.763, 5.857], [6.723, 9.671, 8.473], [9.997, 1.134, 5.863], [0.23, 2.334, 4.108], [3.632, 5.676, 5.516], [4.44, 7.672, 4.554], [3.566, 5.449, 10.217], [5.795, 9.521, 6.056], [0.063, 6.857, 7.689], [6.93, 7.615, 0.999], [5.685, 3.282, 10.119], [2.482, 3.022, 4.154], [7.667, 0.108, 4.131], [1.463, 4.676, 7.584], [4.508, 1.754, 0.31], [1.658, 3.919, 11.002], [8.889, 6.011, 1.563], [0.996, 2.54, 6.684], [2.521, 6.036, 1.302], [6.9, 6.268, 3.261], [9.832, 4.448, 3.511], [3.899, 1.02, 4.967], [5.657, 4.65, 6.93], [5.39, 9.935, 3.563], [9.303, 11.133, 8.36], [8.442, 2.758, 8.286], [1.634, 10.577, 0.916], [7.18, 0.607, 6.85], [8.0, 5.391, 7.841], [3.277, 9.788, 5.349], [4.923, 3.469, 4.789], [10.728, 10.485, 10.657], [2.601, 8.633, 11.08], [4.256, 1.596, 9.182], [8.553, 9.864, 6.469], [7.603, 8.682, 4.084], [9.144, 6.66, 4.665], [10.509, 4.054, 1.007], [3.261, 3.408, 6.824], [1.605, 8.455, 2.004], [10.692, 9.385, 7.472], [3.87, 10.13, 9.294], [3.907, 3.871, 1.21], [1.799, 0.494, 9.685], [0.18, 6.24, 2.372], [7.986, 4.434, 5.45], [6.323, 9.682, 10.759], [10.288, 4.613, 8.739], [1.823, 8.614, 8.57], [8.872, 9.071, 11.088], [2.363, 6.708, 3.831], [7.465, 10.064, 1.86], [1.294, 0.31, 5.35], [6.465, 5.006, 0.969], [8.041, 4.463, 10.23], [1.388, 2.934, 2.128], [4.453, 2.017, 2.612]], "Si": [[6.471, 4.624, 10.576], [7.018, 10.039, 3.392], [0.825, 0.204, 10.951], [3.969, 2.372, 4.099], [0.248, 8.278, 8.399], [1.669, 6.87, 2.381], [7.416, 9.093, 0.578], [2.912, 4.812, 0.339], [8.709, 4.255, 8.774], [0.31, 1.59, 5.557], [7.082, 5.293, 6.531], [11.154, 5.264, 7.532], [9.411, 5.07, 4.937], [0.597, 3.119, 0.739], [6.932, 10.134, 6.971], [7.599, 7.133, 4.455], [2.84, 0.092, 5.766], [3.221, 0.375, 8.91], [4.343, 4.333, 6.042], [10.163, 5.199, 2.105], [3.124, 8.71, 9.551], [7.289, 6.204, 1.69], [4.704, 9.228, 4.856]]}}, "run_times": ["melt and quench on the learned potential PET-MAD-S 1.6 (with VASP's single points, to correct its pressure), 4 runs (99 to 102 atoms): 5,881 to 7,970 s each on 4 vCPUs (AMD EPYC).", "r²SCAN+rVV10 relaxation in VASP, 6 runs (99 to 102 atoms): 185 to 566 s each on 16 vCPUs (AMD EPYC, Intel Xeon).", "r²SCAN response to a field in VASP, 4 runs (99 to 102 atoms): 909 to 1,638 s each on 16 vCPUs (AMD EPYC, Intel Xeon).", "r²SCAN+rVV10 force constants in VASP, 4 runs (99 to 102 atoms): 393 to 740 s each on 16 vCPUs (AMD EPYC, Intel Xeon).", "r²SCAN+rVV10 elastic constants in VASP, 6 runs (99 to 102 atoms): 566 to 1,283 s each on 16 vCPUs (AMD EPYC, Intel Xeon).", "HSE06 levels in VASP, 4 runs (99 to 102 atoms): 148 to 385 s each on 16 vCPUs (AMD EPYC, Intel Xeon).", "r²SCAN optical spectrum in VASP, 4 runs (99 to 102 atoms): 466 to 612 s each on 16 vCPUs (AMD EPYC).", "melt and quench on the learned potential PET-MAD-S 1.6, 2 runs (99 atoms): 4,482 to 7,156 s each on 4 vCPUs (AMD EPYC).", "r²SCAN response to a field in VASP (again, by damped steps, as the Born charges had missed their sum rule), 2 runs (99 to 102 atoms): 1,038 to 1,819 s each on 16 vCPUs (AMD EPYC, Intel Xeon)."]}